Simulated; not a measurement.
{"formula": "C18H12FeN5O3", "space_group": "P2_1", "property": "Bader charges", "method": {"name": "r²SCAN+rVV10, with Bader's analysis of the density", "program": "our DFT code", "known_error": "In our tests on over 100 crystals, our DFT code's and VASP's mean charges of an element differed by 0.01 e in the median, and by about 0.3 e at most, in perchlorates, where our DFT code's match a calculation with all the electrons."}, "notes": ["Sites are numbered by element in the order of the structure's list, and are given only where an element's atoms differ by 0.05 e or more.", "A Bader charge is not an oxidation state: in a salt it's usually smaller, and in an alloy it also counts how the atoms share the space.", "Our own script averages the atoms' charges, and gives any maximum of the density on a bond between two like atoms of a non-metal or metalloid to those atoms.", "The remaining notes are on the crystal's structure and ground state.", "Without a U, the gap in r²SCAN+rVV10 of a compound with moments on an open d shell can be several times too narrow.", "r²SCAN+rVV10 can choose the wrong magnetic order, or give one to a crystal that really has none."], "caution": "The crystal's structure or ground state is in some doubt; see the notes after the results.", "structure": {"cell": {"a": 6.842, "b": 12.518, "c": 8.927, "beta": 95.46}, "sites": [["Fe", "2a", 0.1689, -0.0007, 0.015], ["C", "2a", -0.0038, 0.1367, 0.7502], ["C", "2a", 0.0398, 0.5731, 0.5035], ["C", "2a", 0.0338, 0.9755, 0.5498], ["C", "2a", 0.0595, 0.6546, 0.401], ["C", "2a", 0.0891, 0.9641, 0.7021], ["C", "2a", 0.1651, 0.8606, 0.7664], ["C", "2a", 0.216, 0.2367, 0.0882], ["C", "2a", 0.2769, 0.3206, 0.183], ["C", "2a", 0.3016, 0.7901, 0.0093], ["C", "2a", 0.3178, 0.6819, 0.976], ["C", "2a", 0.3527, 0.1136, 0.2591], ["C", "2a", 0.3768, 0.8296, 0.1522], ["C", "2a", 0.3766, 0.299, 0.3222], ["C", "2a", 0.4107, 0.6139, 0.0839], ["C", "2a", 0.4064, 0.9996, 0.2885], ["C", "2a", 0.4167, 0.193, 0.3593], ["C", "2a", 0.4752, 0.761, 0.2569], ["C", "2a", 0.4901, 0.653, 0.2223], ["O", "2a", 0.1045, 0.4124, 0.8232], ["O", "2a", 0.1759, 0.7803, 0.6881], ["O", "2a", 0.5012, 0.9711, 0.4059], ["N", "2a", 0.0382, 0.4727, 0.9068], ["N", "2a", 0.0732, 0.0442, 0.8022], ["N", "2a", 0.2167, 0.8703, 0.9161], ["N", "2a", 0.2499, 0.1347, 0.1253], ["N", "2a", 0.3422, 0.9385, 0.1683], ["H", "2a", 0.0264, 0.6979, 0.168], ["H", "2a", 0.0486, 0.9077, 0.4765], ["H", "2a", 0.0844, 0.5859, 0.6218], ["H", "2a", 0.12, 0.7309, 0.4384], ["H", "2a", 0.1405, 0.2524, -0.0212], ["H", "2a", 0.2447, 0.4017, 0.1466], ["H", "2a", 0.2595, 0.6526, 0.8671], ["H", "2a", 0.4224, 0.5296, 0.0578], ["H", "2a", 0.4252, 0.363, 0.3988], ["H", "2a", 0.4382, 0.099, 0.6947], ["H", "2a", 0.4623, 0.2932, 0.6371], ["H", "2a", 0.5021, 0.1695, 0.4623]], "relaxed_in": "r²SCAN+rVV10", "starting_structure": "a measured one from the Crystallography Open Database"}, "values": {"mean_charges_e": {"Fe": 1.33, "C": 0.32, "O": -0.97, "N": -1.04, "H": 0.09}, "charges_of_unlike_sites_e": {"C1": 0.53, "C2": 0.0, "C3": 0.01, "C4": 0.0, "C5": 0.47, "C6": 1.52, "C7": 0.55, "C8": -0.01, "C9": 0.39, "C10": -0.02, "C11": 0.48, "C12": 0.4, "C13": -0.01, "C14": -0.05, "C15": 1.52, "C16": 0.01, "C17": -0.02, "C18": -0.04, "O1": -0.47, "O2": -1.22, "O3": -1.22, "N1": 0.06, "N2": -1.34, "N3": -1.31, "N4": -1.33, "N5": -1.3, "H1": 0.08, "H2": 0.1, "H3": 0.1, "H4": 0.12, "H5": 0.09, "H6": 0.08, "H7": 0.09, "H8": 0.03, "H9": 0.14, "H10": 0.05, "H11": 0.09, "H12": 0.11}, "mean_basin_volumes_Å3": {"Fe": 9.2, "C": 9.9, "O": 18.3, "N": 12.3, "H": 6.0}}, "ground_state": {"method": "r²SCAN+rVV10", "program": "our DFT code", "energy_above_hull_meV_per_atom": 259, "magnetic_order": "ferromagnetic", "kind_of_order_is_decided_in_this_method": false}, "notes_on_the_results": {"notes": ["The remaining notes are on the crystal's structure and ground state.", "The magnetic order is undecided, since the lowest states are too close to rank with confidence."]}, "run_times": {"this_property": ["Our DFT code, r²SCAN+rVV10 single point with Bader charges (78 atoms, 48 k-points, spin-polarised): 6.1 min on 16 vCPUs (Intel Xeon)."]}}